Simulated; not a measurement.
{"material": "amorphous Lu₀.₉Al₀.₁O₁.₅ on monolayer MoS₂", "family": "amorphous insulators on monolayer channels", "design": {"channel": "MoS2", "host": "Lu", "guest": "Al", "share": 0.1, "nitrogen": 0}, "what": "one cell of amorphous Lu₀.₉Al₀.₁O₁.₅", "formula": "Al4Lu36O60", "method": "Quenched from the melt with the learned potential PET-MAD, which also gave the vibrations, and relaxed with its cell in r²SCAN (our DFT code). The gap with vibrations is from one snapshot, so its difference from the gap at rest is noisy. A gap is at Γ. It passes over one filled level for every 20 anions, and up to as many empty ones that are spread over fewer than ten atoms. The optical permittivity is from r²SCAN in VASP.", "check_against_measurements": {"summary": "This method failed its check, against 20 barriers for holes by photoemission on MoS₂ and WS₂ of one or more layers. A change of insulator was 1.31 eV off (root mean square), where 0.5 was allowed and predicting no change gives 1.28. The values were 1.0 eV off, and the worst, one each of TiO₂ and ZnO, 2.5 eV. Three changes of channel on silica were 0.95 eV off, against 0.57. Six conduction edges by internal photoemission were from 0.4 eV too low to 1.4 eV too high. These figures are from before hydrogen was tethered to the anions in the melt. The channel's gap, which the barrier for electrons subtracts, is unchecked, as are the density, the permittivity and the bonds.", "properties": {}}, "caveats": ["By our own rule, a cell is partly crystallised if its cations' strongest Bragg peak is over half a perfect crystal's. Glassy ones have 0.15 to 0.4 of it, and some lie between.", "The hybrid's gaps of these glasses can miss those of real films by about 2 eV either way. Silica's is 9.9 eV against a measured 8.9 (Afanas'ev and Stesmans, 2000)."], "quench_ps": 14.4, "partly_crystallised": false, "density_g_cm3": 8.744, "optical_permittivity_zz": 3.563, "gap_ev": {"r2scan": 3.812, "hse06": 4.956, "dielectric_dependent_pbe0": 5.977, "dielectric_dependent_pbe0_with_vibrations": 5.791}, "cations": {"Al": {"anions_around": 4.0, "median_bond_angstrom": 1.775}, "Lu": {"anions_around": 6.194, "median_bond_angstrom": 2.229}}, "largest_force_left_ev_angstrom": 0.042, "structure_from_learned_potential": {"lattice_angstrom": [[11.174, 0.0, 0.0], [0.0, 11.174, 0.0], [0.0, 0.0, 11.174]], "sites_fractional": [["O", 0.8473, 0.1717, 0.5637], ["Lu", 0.7859, 0.2506, 0.1572], ["Lu", 0.3235, 0.1038, 0.7496], ["Lu", 0.0454, 0.4125, 0.1591], ["O", 0.3159, 0.7161, 0.6341], ["O", 0.1898, 0.1495, 0.6111], ["O", 0.1372, 0.2319, 0.1318], ["Lu", 0.3015, 0.2744, 0.029], ["Lu", 0.9403, 0.2757, 0.4258], ["Lu", 0.1901, 0.5834, 0.671], ["O", 0.828, 0.1499, 0.3157], ["O", 0.7926, 0.9166, 0.3629], ["Lu", 0.3002, 0.8494, 0.1823], ["Lu", 0.2188, 0.119, 0.2606], ["O", 0.0047, 0.9199, 0.6287], ["O", 0.7441, 0.5083, 0.948], ["O", 0.5919, 0.2197, 0.1803], ["O", 0.2955, 0.9544, 0.3768], ["Lu", 0.1341, 0.5783, 0.3846], ["O", 0.7533, 0.4362, 0.7188], ["Lu", 0.815, 0.9336, 0.9854], ["Al", 0.0781, 0.5472, 0.9179], ["O", 0.519, 0.5898, 0.9837], ["O", 0.6272, 0.9937, 0.0298], ["O", 0.7502, 0.683, 0.4294], ["Lu", 0.6437, 0.803, 0.3272], ["O", 0.4451, 0.3272, 0.9157], ["Lu", 0.6416, 0.3919, 0.5677], ["O", 0.4991, 0.0756, 0.8252], ["Lu", 0.8149, 0.6453, 0.0617], ["O", 0.9435, 0.2018, 0.8132], ["O", 0.5994, 0.2356, 0.4572], ["Lu", 0.3573, 0.761, 0.8142], ["O", 0.7438, 0.9418, 0.5975], ["O", 0.2553, 0.9277, 0.7805], ["O", 0.3521, 0.7698, 0.0138], ["O", 0.4971, 0.7942, 0.4601], ["Lu", 0.5912, 0.9455, 0.7106], ["O", 0.7283, 0.0299, 0.8233], ["O", 0.241, 0.3988, 0.6932], ["O", 0.4059, 0.4147, 0.1423], ["Lu", 0.0399, 0.7528, 0.1999], ["Lu", 0.873, 0.7961, 0.5173], ["O", 0.286, 0.5221, 0.4915], ["Lu", 0.7791, 0.5258, 0.3254], ["O", 0.4904, 0.8542, 0.1958], ["Al", 0.4376, 0.937, 0.444], ["O", 0.8936, 0.3688, 0.263], ["O", 0.321, 0.574, 0.8414], ["Al", 0.4609, 0.1822, 0.5084], ["O", 0.8244, 0.6808, 0.6791], ["O", 0.5546, 0.008, 0.365], ["Lu", 0.3344, 0.5725, 0.0406], ["O", 0.1129, 0.6781, 0.8309], ["O", 0.9658, 0.5976, 0.2812], ["O", 0.6886, 0.2492, 0.9538], ["O", 0.4372, 0.2786, 0.6298], ["O", 0.3596, 0.224, 0.3901], ["O", 0.1339, 0.393, 0.3398], ["Lu", 0.9356, 0.9953, 0.2618], ["O", 0.5432, 0.7872, 0.7987], ["O", 0.2225, 0.6783, 0.2264], ["O", 0.8891, 0.8306, 0.1277], ["O", 0.5393, 0.5374, 0.6712], ["O", 0.1321, 0.9483, 0.1754], ["Lu", 0.8767, 0.053, 0.705], ["Lu", 0.4123, 0.4234, 0.7635], ["Lu", 0.6821, 0.6244, 0.7915], ["Lu", 0.4494, 0.6222, 0.5226], ["O", 0.0275, 0.8471, 0.3808], ["Lu", 0.9087, 0.5132, 0.6272], ["Lu", 0.5593, 0.7724, 0.0321], ["O", 0.5589, 0.489, 0.4228], ["Lu", 0.0949, 0.2854, 0.734], ["O", 0.1815, 0.4532, 0.004], ["Lu", 0.5231, 0.0495, 0.1796], ["O", 0.0066, 0.4593, 0.8036], ["O", 0.064, 0.1092, 0.38], ["Lu", 0.1314, 0.9762, 0.4931], ["Lu", 0.5141, 0.3525, 0.293], ["O", 0.882, 0.0813, 0.0931], ["Lu", 0.5823, 0.4131, 0.0276], ["O", 0.6726, 0.4286, 0.1963], ["O", 0.3529, 0.1025, 0.1255], ["O", 0.0434, 0.3643, 0.5667], ["O", 0.2025, 0.1917, 0.8776], ["O", 0.9331, 0.3162, 0.0319], ["O", 0.6735, 0.6893, 0.1777], ["Lu", 0.0825, 0.8582, 0.7889], ["O", 0.046, 0.6302, 0.5489], ["O", 0.8114, 0.4255, 0.4834], ["O", 0.7375, 0.7592, 0.9369], ["Lu", 0.0272, 0.1471, 0.9859], ["Lu", 0.8334, 0.3539, 0.872], ["Al", 0.6233, 0.1099, 0.915], ["O", 0.9741, 0.9713, 0.8839], ["Lu", 0.7212, 0.0762, 0.4493], ["O", 0.002, 0.598, 0.0463], ["O", 0.4497, 0.0325, 0.5757], ["Lu", 0.2332, 0.3329, 0.5029]]}, "structure_after_r2scan": {"lattice_angstrom": [[11.372, 0.181, -0.314], [0.181, 10.906, 0.073], [-0.314, 0.073, 11.293]], "sites_fractional": [["O", 0.8566, 0.1703, 0.5616], ["Lu", 0.7876, 0.2446, 0.1576], ["Lu", 0.323, 0.1262, 0.7703], ["Lu", 0.0425, 0.4088, 0.169], ["O", 0.2372, 0.7841, 0.6368], ["O", 0.2005, 0.177, 0.6244], ["O", 0.1443, 0.2345, 0.1371], ["Lu", 0.296, 0.2838, 0.0349], ["Lu", 0.9513, 0.2648, 0.4299], ["Lu", 0.1777, 0.6009, 0.6814], ["O", 0.8337, 0.1406, 0.3145], ["O", 0.8086, 0.9021, 0.372], ["Lu", 0.3066, 0.8715, 0.1455], ["Lu", 0.2184, 0.1178, 0.2793], ["O", 0.0052, 0.9187, 0.6229], ["O", 0.742, 0.5025, 0.9565], ["O", 0.5913, 0.2158, 0.1756], ["O", 0.3038, 0.9485, 0.3743], ["Lu", 0.0837, 0.5756, 0.4163], ["O", 0.7405, 0.4302, 0.7218], ["Lu", 0.8241, 0.9281, 0.98], ["Al", 0.07, 0.545, 0.9192], ["O", 0.5197, 0.5891, 0.9712], ["O", 0.6308, 0.988, 0.0272], ["O", 0.7526, 0.6689, 0.4412], ["Lu", 0.6503, 0.7964, 0.3338], ["O", 0.4347, 0.3198, 0.9128], ["Lu", 0.6346, 0.3949, 0.5634], ["O", 0.506, 0.081, 0.8164], ["Lu", 0.8219, 0.6388, 0.0702], ["O", 0.9482, 0.2023, 0.8162], ["O", 0.5966, 0.2311, 0.4601], ["Lu", 0.3678, 0.7898, 0.798], ["O", 0.7463, 0.9464, 0.5996], ["O", 0.2597, 0.9554, 0.8081], ["O", 0.3743, 0.7931, 0.9873], ["O", 0.5026, 0.7891, 0.4652], ["Lu", 0.5971, 0.9544, 0.7025], ["O", 0.7337, 0.0355, 0.8231], ["O", 0.237, 0.4103, 0.7071], ["O", 0.4084, 0.4214, 0.134], ["Lu", 0.0637, 0.7394, 0.182], ["Lu", 0.8609, 0.789, 0.5448], ["O", 0.2618, 0.549, 0.5064], ["Lu", 0.7812, 0.5212, 0.3212], ["O", 0.4945, 0.8441, 0.1937], ["Al", 0.4476, 0.9377, 0.4372], ["O", 0.8959, 0.3613, 0.2667], ["O", 0.328, 0.6035, 0.8148], ["Al", 0.4601, 0.1881, 0.5105], ["O", 0.8053, 0.679, 0.6914], ["O", 0.5664, 0.9974, 0.3599], ["Lu", 0.3333, 0.5881, 0.0227], ["O", 0.1044, 0.6805, 0.8429], ["O", 0.9588, 0.5893, 0.2661], ["O", 0.688, 0.2477, 0.9578], ["O", 0.4355, 0.2984, 0.6191], ["O", 0.3557, 0.2283, 0.3916], ["O", 0.1277, 0.3827, 0.3519], ["Lu", 0.9399, 0.982, 0.2602], ["O", 0.5477, 0.7908, 0.7758], ["O", 0.2426, 0.6893, 0.1563], ["O", 0.8998, 0.8226, 0.127], ["O", 0.5301, 0.5441, 0.6613], ["O", 0.1256, 0.9475, 0.1675], ["Lu", 0.8818, 0.0524, 0.7079], ["Lu", 0.4119, 0.4334, 0.7635], ["Lu", 0.6713, 0.6232, 0.7975], ["Lu", 0.4387, 0.6176, 0.5074], ["O", 0.0809, 0.781, 0.3716], ["Lu", 0.8891, 0.508, 0.6341], ["Lu", 0.5677, 0.7708, 0.0354], ["O", 0.5363, 0.4907, 0.4162], ["Lu", 0.0912, 0.2934, 0.7376], ["O", 0.1913, 0.4577, 0.9891], ["Lu", 0.5276, 0.0428, 0.1746], ["O", 0.9917, 0.4599, 0.8081], ["O", 0.0699, 0.0765, 0.3855], ["Lu", 0.1502, 0.9099, 0.4905], ["Lu", 0.5118, 0.3499, 0.2867], ["O", 0.8847, 0.0757, 0.0932], ["Lu", 0.5795, 0.4086, 0.0275], ["O", 0.6672, 0.4237, 0.2015], ["O", 0.3486, 0.0848, 0.1367], ["O", 0.0408, 0.3875, 0.565], ["O", 0.1957, 0.2002, 0.8886], ["O", 0.9335, 0.3108, 0.0391], ["O", 0.6869, 0.6831, 0.1864], ["Lu", 0.0995, 0.8659, 0.7847], ["O", 0.0103, 0.6427, 0.571], ["O", 0.8014, 0.4163, 0.4826], ["O", 0.7354, 0.7563, 0.9423], ["Lu", 0.0333, 0.1402, 0.994], ["Lu", 0.8297, 0.3483, 0.878], ["Al", 0.6272, 0.1074, 0.9135], ["O", 0.9787, 0.9647, 0.8825], ["Lu", 0.7299, 0.0751, 0.4462], ["O", 0.0036, 0.5851, 0.0486], ["O", 0.4607, 0.0339, 0.5663], ["Lu", 0.2384, 0.3406, 0.5162]]}, "run_times": ["r²SCAN and HSE06 on the channel in our DFT code, 2 runs (3 to 12 atoms): 8 to 30 s each on 16 vCPUs (AMD EPYC, Intel Xeon).", "melt, quench and vibrations of the glass with PET-MAD, 6 runs (100 atoms): 1,459 to 2,030 s each on 4 vCPUs (AMD EPYC, Intel Xeon).", "r²SCAN relaxation of the glass in our DFT code, 6 runs (100 atoms): 178 to 624 s each on 16 vCPUs (AMD EPYC, Intel Xeon).", "levels of the glass in our DFT code, once with HSE06 and twice with dielectric-dependent PBE0, 6 runs (100 atoms): 453 to 827 s each on 16 vCPUs (AMD EPYC, Intel Xeon).", "melt and quench of the film with PET-MAD, 16 runs (122 atoms): 729 to 2,105 s each on 4 vCPUs (AMD EPYC, Intel Xeon).", "relaxation of the sheet on the film with PET-MAD and D3, 16 runs (158 atoms): 280 to 616 s each on 4 vCPUs (AMD EPYC, Intel Xeon).", "r²SCAN+rVV10 relaxation of the stack in our DFT code, 16 runs (158 atoms): 95 to 241 s each on 16 vCPUs (AMD EPYC, Intel Xeon)."]}